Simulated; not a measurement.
{"formula": "C3H4N9O3Rb", "space_group": "P-1", "property": "spin–orbit splittings at the band edges", "method": {"name": "r²SCAN with spin–orbit coupling", "program": "dft", "known_error": "In our tests on 11 semiconductors with no atom heavier than tellurium, r²SCAN's split-off energies were typically 5% under the measured ones (in Carrier and Wei, arXiv:cond-mat/0403409), while its gaps are usually too narrow, and its spin splittings have had only one test against measurement (Sakano et al., arXiv:1205.3005)."}, "notes": ["The bands, and so the gap, were made self-consistent with spin–orbit coupling, with no atom moved.", "The crystal has an inversion, which with time reversal keeps every level twofold, so no band's spins are split.", "Coordinates of k are in the reciprocal axes of the conventional cell.", "The remaining notes are on the crystal's structure and ground state.", "The gap in r²SCAN+rVV10 is typically 20 to 30% too narrow, by our tests."], "caution": "The crystal's structure or ground state is in some doubt; see the notes after the results.", "values": {"r²SCAN_gap_without_the_coupling_eV": 2.6, "r²SCAN_gap_with_the_coupling_eV": 2.6, "valence_top_at": "near k = (0.12, 0.37, −0.21)", "conduction_bottom_at": "near k = (0.52, 0.46, 0.37)", "valence_spin_splitting_meV": 0, "valence_spin_splitting_coefficient_α_eV_Å": 0, "conduction_spin_splitting_meV": 0, "conduction_spin_splitting_coefficient_α_eV_Å": 0}, "structure": {"cell": {"a": 7.255, "b": 7.421, "c": 18.232, "alpha": 78.15, "beta": 85.52, "gamma": 71.44}, "sites": [["Rb", "2i", 0.1266, 0.1864, 0.4243], ["Rb", "2i", 0.2174, 0.6594, 0.995], ["C", "2i", 0.0082, 0.7026, 0.7849], ["C", "2i", 0.1955, 0.6359, 0.2467], ["C", "2i", 0.3608, 0.5241, 0.2976], ["C", "2i", 0.3795, 0.1672, 0.6703], ["C", "2i", 0.3997, 0.1626, 0.8593], ["C", "2i", 0.4372, 0.976, 0.0949], ["O", "2i", 0.023, 0.9713, 0.7017], ["O", "2i", 0.1339, 0.3547, 0.5909], ["O", "2i", 0.1464, 0.9149, 0.8124], ["O", "2i", 0.2125, 0.7712, 0.4794], ["O", "2i", 0.3777, 0.1398, 0.5491], ["O", "2i", 0.491, 0.4455, 0.1228], ["N", "2i", 0.0383, 0.5483, 0.1511], ["N", "2i", 0.037, 0.5879, 0.8525], ["N", "2i", 0.0815, 0.3542, 0.2622], ["N", "2i", 0.0636, 0.8756, 0.7648], ["N", "2i", 0.108, 0.5091, 0.2199], ["N", "2i", 0.175, 0.094, 0.0351], ["N", "2i", 0.2627, 0.2275, 0.0251], ["N", "2i", 0.2811, 0.9338, 0.0795], ["N", "2i", 0.29, 0.2261, 0.598], ["N", "2i", 0.2962, 0.2405, 0.7294], ["N", "2i", 0.3537, 0.521, 0.3713], ["N", "2i", 0.3619, 0.6546, 0.661], ["N", "2i", 0.42, 0.9867, 0.2446], ["N", "2i", 0.4301, 0.1564, 0.0625], ["N", "2i", 0.4261, 0.1405, 0.7806], ["N", "2i", 0.4492, 0.9704, 0.3159], ["N", "2i", 0.4694, 0.5922, 0.6046], ["N", "2i", 0.4654, 0.5832, 0.7238], ["H", "2i", 0.0818, 0.7297, 0.2769], ["H", "2i", 0.2368, 0.7217, 0.1957], ["H", "2i", 0.2389, 0.6889, 0.4419], ["H", "2i", 0.3174, 0.7069, 0.5156], ["H", "2i", 0.2614, 0.1392, 0.8783], ["H", "2i", 0.3907, 0.3111, 0.8612], ["H", "2i", 0.4772, 0.3287, 0.1098], ["H", "2i", 0.4678, 0.591, 0.8249]], "relaxed_in": "r²SCAN+rVV10", "starting_structure": "a measured one from the Crystallography Open Database"}, "ground_state": {"method": "r²SCAN+rVV10", "program": "dft", "energy_above_hull_meV_per_atom": 449, "magnetic_order": "none"}, "notes_on_the_results": {"notes": ["Without the coupling, neither edge is a threefold level that lies clear of the other bands, so no split-off energy is given.", "The remaining notes are on the crystal's structure and ground state.", "Its volume ends 6% smaller than in the measured structure from which it began."]}, "run_times": {"this_property": ["r²SCAN single point, 2 runs (80 atoms): 11 s (12 k-points) and 27 s (50 k-points) on 16 vCPUs (AMD EPYC).", "r²SCAN single point with band energies, 2 runs (80 atoms, 12 k-points): 36 s (bands at 52 k-points) and 42 s (bands at 56 k-points) on 16 vCPUs (AMD EPYC).", "r²SCAN+SOC single point with band energies (80 atoms, 12 k-points, with a search for the band edges over many further k-points): 45 s on 16 vCPUs (AMD EPYC).", "Together these used 43 vCPU-minutes."]}}